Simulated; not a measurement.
{"formula": "LaFeSi2", "space_group": "P-1", "property": "plasma frequency and Fermi velocity", "method": {"name": "r²SCAN", "program": "The DFT code and BoltzTraP2 26.3.1", "known_error": "In our tests on 28 metals, its plasma frequencies missed the measured ones by 13% in the median and were mostly too high, most of all in the magnets Fe and FeSn, at 1.7 and 2.6 times the measured."}, "notes": ["BoltzTraP2 interpolated the bands from 1013 irreducible k-points. The sums over the Fermi surface are at 300 K, without spin–orbit coupling. The plasma frequency is Drude's, unscreened. All electrons are taken to have one mean free path λ, which isn't calculated. Correlations that make electrons heavier are left out.", "These are the figures of the magnetic order that is given, and can change much with that order.", "The remaining notes are on the crystal's structure and ground state.", "r²SCAN puts the magnetic metals Cr, Fe and Co too low in energy beside many of their compounds, so one that has been made can seem unstable, most of all where that element is among its competing phases.", "r²SCAN can give a metal moments that are too large, or that the real one lacks, and can choose the wrong order."], "caution": "The crystal's structure or ground state is in some doubt; see the notes after the results.", "structure": {"cell": {"a": 4.078, "b": 4.456, "c": 8.38, "alpha": 76.45, "beta": 90, "gamma": 89.89}, "sites": [["La", "2i", 0.2494, 0.3975, 0.2049], ["Fe", "2i", 0.2565, 0.1171, 0.6126], ["Si", "2i", 0.247, 0.6749, 0.5058], ["Si", "2i", 0.251, 0.0414, 0.9084]], "relaxed_in": "r²SCAN", "starting_structure": "a guess, made by putting other elements into a known structure and scaling its cell"}, "values": {"plasma_frequency_eV": 2.05, "rms_fermi_velocity_1e5_m_per_s": 2.74, "resistivity_times_mean_free_path_1e-16_ohm_m2": 34.5, "lowest_plasma_frequency_eV": 1.62, "highest_plasma_frequency_eV": 2.33, "resistivity_times_mean_free_path_along_best_axis_1e-16_ohm_m2": 27.8, "resistivity_times_mean_free_path_along_worst_axis_1e-16_ohm_m2": 51.3}, "ground_state": {"method": "r²SCAN", "program": "dft", "energy_above_hull_meV_per_atom": 14, "magnetic_order": "antiferromagnetic"}, "notes_on_the_results": {"notes": ["The plasma frequency is 2.33 eV at 26° from the normal to the ac plane, 2.13 at 20° from the normal to the bc plane and 1.62 at 2° from [111], with a root mean square of 2.05. On their own k-mesh, these sums have 0.40 states per eV and atom at the Fermi level.", "The resistivity times λ is 27.8 × 10⁻¹⁶ Ω m² at 24° from the normal to the ac plane, 31.8 at 18° from the normal to the bc plane and 51.3 at 5° from [111], with a harmonic mean of 34.5.", "The remaining notes are on the crystal's structure and ground state.", "The crystal's structure is within 0.1 Å of space group P2_1/m.", "The crystal's relaxation began in space group Cmcm with 8 atoms in the primitive cell, and didn't keep that symmetry.", "Another structure of this formula, one from the Materials Project in space group Cmcm, lies 11 meV per atom below the crystal.", "Against the structure on which the magnetic orders were first compared, the lowest one's relaxation strains the crystal by up to 3.2% and shifts atoms by up to 0.35 Å."]}, "run_times": {"this_property": ["r²SCAN single point with band energies, 6 runs (16 atoms, 320 k-points, spin-polarised): from 67 s (bands at 364 k-points) to 85 s (bands at 506 k-points) on 16 vCPUs (AMD EPYC), summing to 7.6 min.", "BoltzTraP2, band interpolation and Boltzmann transport, 3 runs (16 atoms, 14 bands): from 3 s (141 irreducible k-points) to 7 s (1,013 irreducible k-points) on 4 vCPUs (AMD EPYC), summing to 13 s.", "Together these used 2.0 vCPU-hours."]}}